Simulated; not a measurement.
{"title": "Cl* + H* → HCl(g), at neighbouring atoms of two dimers in one row (Si–Cl and Si–H) on Si₀.₇₅Ge₀.₂₅(001)-2×1, strained to the lattice of Si (−1.0%)", "sort": "recombinative desorption", "process": "epitaxy on Si₀.₇₅Ge₀.₂₅ from the vapour, or its doping, pretreatment or contamination", "equation": "Cl* + H* → HCl(g)", "surface": "Si₀.₇₅Ge₀.₂₅(001)-2×1, strained to the lattice of Si (−1.0%): rows of dimers, eight to a cell. It is clean but for the reacting site. The site is neighbouring atoms of two dimers in one row (Si and Si), of which the first bears Cl and the second H. In the equation, * marks a group on the surface.", "series": [{"series": "recombinative desorption, as the crystal changes (reaction: Cl* + H* → HCl(g); face: (001)-2×1; cover of the other sites: none; strain: that of growth on Si; at neighbouring atoms of two dimers in one row (Si–Cl and Si–H))", "what_changes": "the crystal", "here": "Si₀.₇₅Ge₀.₂₅"}, {"series": "recombinative desorption, as the reaction changes (crystal: Si₀.₇₅Ge₀.₂₅; face: (001)-2×1; cover of the other sites: none; site: neighbouring atoms of two dimers in one row; strain: that of growth on Si)", "what_changes": "the reaction", "here": "Cl* + H* → HCl(g), at neighbouring atoms of two dimers in one row (Si–Cl and Si–H)"}, {"series": "recombinative desorption, as the site changes (reaction: Cl* + H* → HCl(g); crystal: Si₀.₇₅Ge₀.₂₅; face: (001)-2×1; cover of the other sites: none; strain: that of growth on Si)", "what_changes": "the site", "here": "at neighbouring atoms of two dimers in one row (Si–Cl and Si–H)"}, {"series": "recombinative desorption, as the cover of the other sites changes (reaction: Cl* + H* → HCl(g); crystal: Si₀.₇₅Ge₀.₂₅; face: (001)-2×1; strain: that of growth on Si; at neighbouring atoms of two dimers in one row (Si–Cl and Si–H))", "what_changes": "the cover of the other sites", "here": "none"}, {"series": "recombinative desorption, as the site's atoms change (reaction: Cl* + H* → HCl(g); crystal: Si₀.₇₅Ge₀.₂₅; face: (001)-2×1; cover of the other sites: none; site: neighbouring atoms of two dimers in one row; strain: that of growth on Si)", "what_changes": "the site's atoms", "here": "at neighbouring atoms of two dimers in one row (Si–Cl and Si–H)"}, {"series": "recombinative desorption, as the strain changes (reaction: Cl* + H* → HCl(g); crystal: Si₀.₇₅Ge₀.₂₅; face: (001)-2×1; cover of the other sites: none; at neighbouring atoms of two dimers in one row (Si–Cl and Si–H))", "what_changes": "the strain", "here": "that of growth on Si"}], "method": {"slab": "The slab has 7 atomic layers, and was built, before its strain, at the weighted mean of the r²SCAN+rVV10 lattice constants of Si and Ge. Its atoms are in one fixed random arrangement, apart from the site's, and other arrangements would give other values. Its lowest two layers are held, as is the underside's ending of H. The top's reconstruction and cover were chosen, and weren't tested against others. For this record DFT relaxed all but the 64 held atoms of the slab's 146 (Ge₂₈Si₈₄H₃₃Cl), in a periodic cell of 15.37 by 15.37 Å at 90° (2.36 nm²) that is 25 Å high.", "dft": "Plane-wave PAW DFT in our DFT code, with a cutoff of 510 eV (around which the plane waves fade out), the single k-point (0.25, 0.25), Gaussian smearing of 0.02 eV and a dipole correction. Each gas is one molecule in a box, at the same cutoff. Structures were converged on r²SCAN+rVV10's own forces, to 0.03 eV/Å unless a doubt says otherwise, by our optimiser, in which a learned potential only chooses the next point. Each energy is then a single point with a search for lower electronic states, magnetic ones included. The values in HSE06-D3(BJ), rev-vdW-DF2 and RPBE are such single points on r²SCAN+rVV10's structures, and not those methods' own minima or saddles. RPBE has no dispersion term, so can put a state that dispersion binds, as it does a large adsorbed molecule, far too high.", "search": "Paths were searched with the potential PET-MAD (PET-MAD-S 1.6, learned from r²SCAN without spin), with D3(BJ) added. From 1 choice of reacting atoms it relaxed 95 poses with the bonds half made, tried to climb from 1 of them to saddles, and drove the bonds from 10 other starts, and found 10 paths, repeats included. One of the lowest paths was then tried in DFT. Each saddle has a negative curvature in DFT, and was followed down on both sides. A lower path, or another reaction altogether, may exist.", "zero_point_terms": "They are harmonic, from the vibrations of 9 atoms at and around the reacting bonds, with all the others held. Each is for r²SCAN+rVV10's own states, and needn't suit a method whose value is between others."}, "known_errors": ["This sort of step missed our check against measurements. Against 6 measured barriers to the desorption of H₂ from Si, Ge and diamond, and of HCl and HBr from Ge, with zero-point terms added and the lowest of our mechanisms for each, r²SCAN+rVV10 was off by 0.33 eV on average (15% of their mean size), and too high in 4. On the same structures the error was 0.34 eV (15%) in HSE06-D3(BJ), 0.43 eV (19%) in rev-vdW-DF2, 0.49 eV (21%) in RPBE. Of 8 differences over 0.3 eV between those cases, r²SCAN+rVV10 had the right sign in 8, and was off by 0.63 eV (39%) on average. Most of the references rest on desorption peaks with an assumed prefactor, and are uncertain by about 15%. The largest misses, on diamond, are each for one mechanism. ", "In 94 random steps of this kind, a second search with two to four times the tries found a path more than 0.1 eV lower, or one with no barrier, in 6, where barriers averaged 1.0 eV. Six slower ones hadn't ended, and neither search can find a mechanism that wasn't among its routes.", "On our structures, mostly of non-metals, VASP's single points repeated 133 of r²SCAN+rVV10's barriers to 0.008 eV on average (1% of their mean size), and 159 reaction energies to 0.012 eV (1%). A finer k-mesh moved such values by under 0.01 eV on average (under 1%), and by 0.17 eV at most.", "Energies are electronic ones, extrapolated to no smearing, with no zero-point, thermal or entropy terms and no spin–orbit coupling. They hold for this slab and coverage, and the slab's size wasn't varied for this case."], "doubts": ["Some of these results are doubtful; see the notes after them."], "reacting_bonds": {"site_and_mechanism": "the two groups join and leave", "bonds_to_form": ["Cl146–H145"], "bonds_to_break": ["Si15–H145"], "bonds_free_to_break_or_stay": ["Si11–Cl146"]}, "outcome": "One saddle was found on the path. The path's largest rise is from the surface before the step to the products apart.", "values": [{"quantity": "barrier", "definition": "The energy of the saddle less that of the surface before the step.", "eV": {"r²SCAN+rVV10": 2.31, "HSE06-D3(BJ)": 2.2, "rev-vdW-DF2": 2.11, "RPBE": 2.08}, "agreement": "The slab's 3 methods with dispersion span 0.20 eV, or 9% of r²SCAN+rVV10's value.", "zero_point_term_to_add_eV": {"r²SCAN+rVV10": -0.05}}, {"quantity": "reverse barrier", "definition": "The energy of the saddle less that of the path's end.", "eV": {"r²SCAN+rVV10": 0.07, "HSE06-D3(BJ)": 0.08, "rev-vdW-DF2": 0.09, "RPBE": 0.06}, "agreement": "The slab's 3 methods with dispersion span 0.02 eV.", "zero_point_term_to_add_eV": {"r²SCAN+rVV10": 0.0}}, {"quantity": "largest rise", "definition": "Each method's own largest rise from one state to a later one, between the reactants and the products, among the states that it calculated. In r²SCAN+rVV10 it's from the surface before the step to the products apart.", "eV": {"r²SCAN+rVV10": 2.65, "HSE06-D3(BJ)": 2.54, "rev-vdW-DF2": 2.4, "RPBE": 2.08}, "agreement": "The slab's 3 methods with dispersion span 0.25 eV, or 9% of r²SCAN+rVV10's value.", "zero_point_term_to_add_eV": {"r²SCAN+rVV10": -0.08}}, {"quantity": "reaction energy", "definition": "The energy of the products apart less that of the surface before the step. It's negative where the step releases energy. The surface after is the lowest of 3 relaxed forms.", "eV": {"r²SCAN+rVV10": 2.65, "HSE06-D3(BJ)": 2.54, "rev-vdW-DF2": 2.4, "RPBE": 2.04}, "agreement": "The slab's 3 methods with dispersion agree on the sign, and span 0.25 eV, or 9% of r²SCAN+rVV10's value. RPBE, without dispersion, has the same sign as r²SCAN+rVV10.", "zero_point_term_to_add_eV": {"r²SCAN+rVV10": -0.08}}, {"quantity": "reaction energy before anything leaves", "definition": "The energy of the path's end less that of the surface before the step.", "eV": {"r²SCAN+rVV10": 2.24, "HSE06-D3(BJ)": 2.12, "rev-vdW-DF2": 2.02, "RPBE": 2.03}, "agreement": "The slab's 3 methods with dispersion agree on the sign, and span 0.22 eV, or 10% of r²SCAN+rVV10's value. RPBE, without dispersion, has the same sign as r²SCAN+rVV10.", "zero_point_term_to_add_eV": {"r²SCAN+rVV10": -0.04}}, {"quantity": "desorption energy of what leaves", "definition": "The energy of the products apart less that of the path's end. It includes the surface's relaxation afterwards, and no barrier to it was searched for.", "eV": {"r²SCAN+rVV10": 0.41, "HSE06-D3(BJ)": 0.43, "rev-vdW-DF2": 0.38, "RPBE": 0.02}, "agreement": "The slab's 3 methods with dispersion agree on the sign, and span 0.05 eV, or 12% of r²SCAN+rVV10's value.", "zero_point_term_to_add_eV": {"r²SCAN+rVV10": -0.04}}], "rate_constants": {"about": "log₁₀ of rates in s⁻¹ over one saddle at one site, by harmonic transition-state theory. Each takes its method's energies, and r²SCAN+rVV10's quantum vibrations of the atoms that the zero-point terms cover, with those under 50 cm⁻¹ raised to that. The spread is that of the methods with dispersion. It isn't the whole error, since tunnelling, other paths, anharmonic motion and the other atoms' entropy are left out. None is given where a barrier is too low for the theory, or from a molecule that the method binds by under 3kT. They haven't been checked against measurements, and aren't rates of growth or etching.", "tables": [{"of": "From the surface before the step over the saddle. The products lie above this saddle, so the whole step can be far slower.", "rates": [{"celsius": 400, "log10_per_second": {"r²SCAN+rVV10": -3.0, "HSE06-D3(BJ)": -2.1, "rev-vdW-DF2": -1.4, "RPBE": -1.2}, "spread_in_decades": 1.6}, {"celsius": 600, "log10_per_second": {"r²SCAN+rVV10": 1.0, "HSE06-D3(BJ)": 1.7, "rev-vdW-DF2": 2.2, "RPBE": 2.4}, "spread_in_decades": 1.2}, {"celsius": 800, "log10_per_second": {"r²SCAN+rVV10": 3.6, "HSE06-D3(BJ)": 4.1, "rev-vdW-DF2": 4.5, "RPBE": 4.7}, "spread_in_decades": 0.9}, {"celsius": 1000, "log10_per_second": {"r²SCAN+rVV10": 5.3, "HSE06-D3(BJ)": 5.8, "rev-vdW-DF2": 6.1, "RPBE": 6.2}, "spread_in_decades": 0.8}]}]}, "notes": ["HSE06-D3(BJ)'s values are less sure, since the program warned of the surface before the step, the saddle, the path's end and the surface after the step (dispersion reference change)."], "states": {"about": "All of these are r²SCAN+rVV10's, unless a key names another method. An atom's number is its place in the cell, and a bonded neighbour is any atom within about 1.3 times the sum of the covalent radii, which at a saddle can be a mere contact. Energies count from the surface before the step, with any arriving gas far away. An imaginary wavenumber is from DFT's curvature along a direction that the optimiser's model gave, so its size is a lower limit. Stiff vibrations are the harmonic ones above 1300 cm⁻¹, of the atoms around the reacting bonds alone. Bader's charges are left out where their basins were doubtful, and on a slab with covalent bonds between like atoms, where their signs can mislead. Löwdin's are on another scale, and are too positive by the electrons that their orbitals miss, as their mean shows. A slab's gap and edges are those of the whole thin slab at its k-points, surface states and underside included, so they aren't the material's own. Those points omit Γ, so they can overstate even the slab's gap, and serve only to compare states. Where a molecule has no bound empty level, its LUMO is a state of its box. The dipole is the whole cell's, and is positive where its positive end is on top.", "in_order": [{"state": "the surface before the step", "is": "a minimum", "energy_eV": 0.0, "lengths_Å": {"Cl146–H145": 3.83, "Si15–H145": 1.49, "Si11–Cl146": 2.09}, "stiff_vibrations_per_cm": [2180], "bonded_neighbours_Å": {"Si11": "Cl146 2.09, Si27 2.34, Ge23 2.39, Ge12 2.51", "Si15": "H145 1.49, Si27 2.34, Si31 2.35, Si16 2.38", "H145": "Si15 1.49", "Cl146": "Si11 2.09"}, "loewdin_charges_e": {"Si11": 0.4, "Si15": 0.17, "H145": -0.03, "Cl146": -0.25, "mean of all atoms": 0.04}, "gap_eV": {"r²SCAN+rVV10": 0.72, "HSE06-D3(BJ)": 1.07}, "band_edges_from_the_vacuum_eV": {"r²SCAN+rVV10": {"highest_filled": -5.4, "lowest_empty": -4.68}, "HSE06-D3(BJ)": {"highest_filled": -5.54, "lowest_empty": -4.47}}, "dipole_e_Å": -0.34}, {"state": "the path's start", "is": "a minimum", "energy_eV": 0.0, "lengths_Å": {"Cl146–H145": 3.83, "Si15–H145": 1.49, "Si11–Cl146": 2.09}}, {"state": "the saddle", "is": "a saddle", "energy_eV": 2.31, "lengths_Å": {"Cl146–H145": 1.29, "Si15–H145": 3.62, "Si11–Cl146": 2.7}, "angles_deg": {"Si15–H145–Cl146": 109, "Si11–Cl146–H145": 95}, "imaginary_wavenumber_per_cm": 238, "stiff_vibrations_per_cm": [2867], "bonded_neighbours_Å": {"Si11": "Si27 2.33, Ge23 2.37, Ge12 2.46, Cl146 2.70", "Si15": "Si16 2.34, Si27 2.38, Si31 2.38", "H145": "Cl146 1.29", "Cl146": "H145 1.29, Si11 2.70"}, "loewdin_charges_e": {"Si11": 0.28, "Si15": -0.18, "H145": 0.29, "Cl146": -0.02, "mean of all atoms": 0.04}, "gap_eV": {"r²SCAN+rVV10": 0.72, "HSE06-D3(BJ)": 1.11}, "dipole_e_Å": -0.07}, {"state": "the path's end", "is": "a minimum", "energy_eV": 2.24, "lengths_Å": {"Cl146–H145": 1.32, "Si15–H145": 4.67, "Si11–Cl146": 2.68}, "stiff_vibrations_per_cm": [2453], "bonded_neighbours_Å": {"Si11": "Si27 2.32, Ge23 2.36, Ge12 2.48, Cl146 2.68", "Si15": "Si16 2.34, Si27 2.38, Si31 2.38", "H145": "Cl146 1.32", "Cl146": "H145 1.32, Si11 2.68"}, "loewdin_charges_e": {"Si11": 0.28, "Si15": -0.15, "H145": 0.25, "Cl146": -0.04, "mean of all atoms": 0.04}, "gap_eV": {"r²SCAN+rVV10": 0.7, "HSE06-D3(BJ)": 1.08}, "dipole_e_Å": -0.15}, {"state": "the surface after the step", "is": "a minimum", "bonded_neighbours_Å": {"Si11": "Si27 2.31, Ge23 2.35, Ge12 2.43", "Si15": "Si16 2.34, Si27 2.38, Si31 2.39"}, "loewdin_charges_e": {"Si11": 0.28, "Si15": -0.13, "mean of all atoms": 0.04}, "gap_eV": {"r²SCAN+rVV10": 0.7, "HSE06-D3(BJ)": 1.08}, "band_edges_from_the_vacuum_eV": {"r²SCAN+rVV10": {"highest_filled": -5.33, "lowest_empty": -4.63}, "HSE06-D3(BJ)": {"highest_filled": -5.48, "lowest_empty": -4.4}}, "dipole_e_Å": -0.25}, {"state": "the leaving gas", "is": "a molecule of HCl", "lengths_Å": {"Cl146–H145": 1.28}, "stiff_vibrations_per_cm": [2972], "bonded_neighbours_Å": {"H145": "Cl146 1.28", "Cl146": "H145 1.28"}, "loewdin_charges_e": {"H145": 0.28, "Cl146": -0.19, "mean of all atoms": 0.05}, "homo_lumo_gap_eV": {"r²SCAN+rVV10": 7.77, "HSE06-D3(BJ)": 8.29}}]}, "structures": {"about": "Positions in Å of the reacting groups and the atoms that hold them, with the vacuum along +z. The slab is periodic in its plane, so two bonded atoms may be printed a cell apart. The minima and saddles are r²SCAN+rVV10's.", "the path's start": "Si11 8.48 7.73 15.19; Ge12 10.96 7.68 15.56; Si15 8.39 11.53 15.10; Si16 10.74 11.49 14.67; Ge23 7.82 5.75 14.03; Si27 7.81 9.59 13.93; Si31 7.77 13.43 13.87; H145 8.06 11.58 16.55; Cl146 7.55 7.81 17.05", "the saddle": "Si11 8.64 7.74 14.84; Ge12 10.99 7.69 15.57; Si15 8.30 11.53 15.41; Si16 10.53 11.50 14.68; Ge23 7.79 5.70 14.00; Si27 7.85 9.73 13.93; Si31 7.81 13.33 13.93; H145 6.53 8.72 16.86; Cl146 7.40 7.84 17.23", "the path's end": "Si11 8.56 7.74 14.85; Ge12 10.93 7.69 15.61; Si15 8.30 11.54 15.41; Si16 10.52 11.50 14.68; Ge23 7.79 5.68 13.97; Si27 7.84 9.74 13.92; Si31 7.81 13.34 13.93; H145 5.81 7.74 16.49; Cl146 7.00 7.79 17.03"}, "notes_on_the_results": {"doubts": ["At the saddle none of the step's own bonds is clearly forming or breaking: each is either well beyond a bond's length or little changed by the unstable mode, in which H145 moves most. So it's either a very loose saddle or that of another motion on the way, such as a group's turning. Values that rest on it are this path's, and a better path may lie lower."]}, "run_times": ["relaxations with the learned potential PET-MAD and D3(BJ) (146 atoms): 61 s on 8 vCPUs (AMD EPYC).", "r²SCAN+rVV10 relaxation in our DFT code, with the learned potential PET-MAD choosing the steps, 8 runs (144 to 148 atoms): 68 to 354 s each on 16 vCPUs (AMD EPYC, Intel Xeon).", "r²SCAN+rVV10 single point in our DFT code, with a search for lower electronic states, 11 runs (144 to 146 atoms): 145 to 374 s each on 16 vCPUs (AMD EPYC, Intel Xeon).", "search for the step's paths with the learned potential PET-MAD and D3(BJ) (146 atoms): 1,687 s on 16 vCPUs (AMD EPYC).", "r²SCAN+rVV10 search for saddles and their ends in our DFT code, with the learned potential PET-MAD choosing the steps (146 atoms): 1,092 s on 16 vCPUs (AMD EPYC).", "r²SCAN+rVV10 relaxation of a molecule in our DFT code, with the learned potential PET-MAD choosing the steps (2 atoms): 12 s on 8 vCPUs (AMD EPYC).", "r²SCAN+rVV10 single point of a molecule in our DFT code, with a search for lower electronic states (2 atoms): 17 s on 8 vCPUs (AMD EPYC).", "rev-vdW-DF2 single point of a molecule in our DFT code, with a search for lower electronic states (2 atoms): 10 s on 8 vCPUs (AMD EPYC).", "RPBE single point of a molecule in our DFT code, with a search for lower electronic states (2 atoms): 6 s on 8 vCPUs (AMD EPYC).", "HSE06-D3(BJ) single point of a molecule in our DFT code, with a search for lower electronic states (2 atoms): 10 s on 8 vCPUs (AMD EPYC).", "rev-vdW-DF2 single point in our DFT code, with a search for lower electronic states (146 atoms): 73 s on 16 vCPUs (AMD EPYC).", "RPBE single point in our DFT code, with a search for lower electronic states (146 atoms): 85 s on 16 vCPUs (AMD EPYC).", "HSE06-D3(BJ) single point in our DFT code, with a search for lower electronic states (146 atoms): 24 s on one H200.", "rev-vdW-DF2 single points on 3 structures in our DFT code, with a search for lower electronic states (146 atoms): 222 s on 16 vCPUs (AMD EPYC).", "RPBE single points on 3 structures in our DFT code, with a search for lower electronic states (146 atoms): 178 s on 16 vCPUs (AMD EPYC).", "HSE06-D3(BJ) single points on 3 structures in our DFT code, with a search for lower electronic states (146 atoms): 75 s on one H200.", "r²SCAN+rVV10 force constants by finite differences in our DFT code, 4 runs (144 to 146 atoms): 617 to 710 s each on 16 vCPUs (AMD EPYC).", "r²SCAN+rVV10 force constants by finite differences in our DFT code (2 atoms): 20 s on 8 vCPUs (AMD EPYC)."]}